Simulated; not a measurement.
{"formula": "Sr2Rh3ZnGa4", "space_group": "P-4m2", "property": "Bader charges", "method": {"name": "r²SCAN, with Bader's analysis of the density", "program": "our DFT code", "known_error": "In our tests on over 100 crystals, our DFT code's and VASP's mean charges of an element differed by 0.01 e in the median, and by about 0.3 e at most, in perchlorates, where our DFT code's match a calculation with all the electrons."}, "notes": ["Sites are numbered by element in the order of the structure's list, and are given only where an element's atoms differ by 0.05 e or more.", "A Bader charge is not an oxidation state: in a salt it's usually smaller, and in an alloy it also counts how the atoms share the space.", "Our own script averages the atoms' charges, and gives any maximum of the density on a bond between two like atoms of a non-metal or metalloid to those atoms.", "Electrons between the atoms, as in an electride, count as an atom's unless the density has a maximum there."], "values": {"mean_charges_e": {"Sr": 1.39, "Rh": -1.04, "Zn": -0.1, "Ga": 0.11}, "charges_of_unlike_sites_e": {"Rh1": -0.9, "Rh2": -1.11, "Ga1": 0.28, "Ga2": 0.29, "Ga3": -0.07}, "mean_basin_volumes_Å3": {"Sr": 18.0, "Rh": 23.6, "Zn": 17.1, "Ga": 17.2}}, "structure": {"cell": {"a": 4.328, "c": 10.288}, "sites": [["Sr", "2g", 0, 0.5, 0.2488], ["Rh", "1a", 0, 0, 0], ["Rh", "2g", 0, 0.5, 0.6237], ["Zn", "1b", 0.5, 0.5, 0], ["Ga", "1c", 0.5, 0.5, 0.5], ["Ga", "1d", 0, 0, 0.5], ["Ga", "2g", 0, 0.5, 0.8706]], "relaxed_in": "r²SCAN", "starting_structure": "a calculated one from the Alexandria database"}, "ground_state": {"method": "r²SCAN", "program": "our DFT code", "energy_above_hull_meV_per_atom": 82, "magnetic_order": "none"}, "run_times": {"this_property": ["Our DFT code, r²SCAN single point with Bader charges (10 atoms, 486 k-points): 59 s on 4 vCPUs (Intel Xeon)."]}}